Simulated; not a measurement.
{"formula": "YAcW2N6", "space_group": "C2/c", "property": "band gap", "method": {"name": "HSE06, without phonons or spin–orbit coupling, but for the values that name the coupling", "program": "dft", "known_error": "In our tests on 150 semiconductors to which it gave 1 to 4 eV, HSE06 missed the measured gap by 0.3 eV on average, and was up to about 1 eV too narrow in ionic ones."}, "notes": ["HSE06's band edges were sought on its k-mesh, at points where the ground state's bands lie at or near their edges, and where its own levels pointed to a narrower gap. So a place that symmetry doesn't fix is usually taken from those bands, and is only rough.", "The change that spin–orbit coupling makes to the gap is from HSE06 made self-consistent with it.", "Coordinates of k are in the reciprocal axes of the conventional cell."], "structure": {"cell": {"a": 10.734, "b": 10.036, "c": 6.149, "beta": 106.6}, "sites": [["Y", "4e", 0, 0.0883, 0.25], ["Ac", "4e", 0, 0.6897, 0.25], ["W", "8f", 0.2128, 0.4098, 0.2759], ["N", "8f", 0.1088, 0.0986, 0.638], ["N", "8f", 0.1415, 0.2516, 0.1792], ["N", "8f", 0.1477, 0.4807, 0.5141]], "relaxed_in": "r²SCAN", "starting_structure": "a calculated one from the Alexandria database"}, "values": {"band_gap_eV": 3.32, "gap_type": "indirect", "valence_top_at": "Γ", "conduction_bottom_at": "near k = (0.15, 0, −0.37)", "least_direct_gap_eV": 3.5, "least_direct_gap_at": "near k = (0.06, 0, 0.08)", "band_gap_with_spin_orbit_eV": 3.31, "least_direct_gap_with_spin_orbit_eV": 3.47}, "ground_state": {"method": "r²SCAN", "program": "dft", "energy_above_hull_meV_per_atom": 0, "band_gap_eV": 2.64, "band_gap_with_spin_orbit_eV": 2.62, "magnetic_order": "none"}, "run_times": {"this_property": ["HSE06 single point with band energies (20 atoms, 36 k-points, bands at 8 k-points): 37 s on 32 vCPUs (Intel Xeon).", "HSE06 single point with band energies (20 atoms, 12 k-points, bands at 2 k-points): 25 s on 16 vCPUs (Intel Xeon).", "HSE06+SOC single point with band energies (20 atoms, 12 k-points, bands at 2 k-points): 7.0 min on 32 vCPUs (Intel Xeon).", "Together these used 4.2 vCPU-hours."]}}